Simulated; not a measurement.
{"material": "amorphous Al₂Ti₂O₇ on monolayer WS₂", "family": "amorphous insulators on monolayer channels", "design": {"channel": "WS2", "host": "Ti", "guest": "Al", "share": 0.5, "nitrogen": 0}, "what": "one periodic stack of amorphous Al₂Ti₂O₇ and monolayer WS₂, with two interfaces", "formula": "Al22Ti22W12H8O81S24", "method": "A stack is periodic, with one perfect trigonal prismatic sheet of 12 formula units between the two faces of a film of the insulator. The film was melted and quenched alone by the learned potential PET-MAD, with every mass set to 25 u, and four hydrogens on each face, which extra anions balance (two H₂O in an oxide). Restraints kept it within 21 Å, the anions apart, and each hydrogen on an anion near its face. That potential, with D3's dispersion, laid the sheet on the film and set the stack's height. Then r²SCAN+rVV10 relaxed its atoms for up to about eight steps at Γ, and r²SCAN at one other k-point lined up the sheet and the film's middle by the potentials at their atoms. The insulator's edges are medians over 6 cells of the glass alone, which PET-MAD quenched and r²SCAN relaxed. They are from PBE0 with 1/ε∞ of exact exchange, in one snapshot of PET-MAD's zero-point and 300 K vibrations. The sheet is cut from the 2H crystal, as r²SCAN+rVV10 relaxes that. Its edges are the free sheet's in HSE06, each moved as spin–orbit coupling moves r²SCAN's. The code is our DFT code, but for the crystal, the spin–orbit shifts and the glass's ε∞, which are VASP's.", "check_against_measurements": {"summary": "This method failed its check, against 20 barriers for holes by photoemission on MoS₂ and WS₂ of one or more layers. A change of insulator was 1.31 eV off (root mean square), where 0.5 was allowed and predicting no change gives 1.28. The values were 1.0 eV off, and the worst, one each of TiO₂ and ZnO, 2.5 eV. Three changes of channel on silica were 0.95 eV off, against 0.57. Six conduction edges by internal photoemission were from 0.4 eV too low to 1.4 eV too high. These figures are from before hydrogen was tethered to the anions in the melt. The channel's gap, which the barrier for electrons subtracts, is unchecked, as are the density, the permittivity and the bonds.", "properties": {}}, "caveats": ["The barriers rest on the dipoles of the film's faces, which the potential and the assumed amount of hydrogen set, and the standard errors leave that out. The potential feels no long-range field, and nothing keeps a film unpolarised. So a stack's barriers are for the film's middle, between faces whose own can differ by 2 eV. An insulator that is grown on a sheet may meet it quite differently, and its screening of the sheet's gap isn't included.", "A stack has a gap if r²SCAN gives it over 0.3 eV at its one k-point. The others are averaged in, and the mean is unsound if they are the majority.", "By our own rule, a cell is partly crystallised if its cations' strongest Bragg peak is over half a perfect crystal's. Glassy ones have 0.15 to 0.4 of it, and some lie between.", "The hybrid's gaps of these glasses can miss those of real films by about 2 eV either way. Silica's is 9.9 eV against a measured 8.9 (Afanas'ev and Stesmans, 2000).", "The quick quench leaves defects in some films, such as molecules of water, or silicon with under four anions."], "against_photoemission": "This very pair wasn't compared. In the check's Al₂O₃ on monolayer WS₂, the barrier for holes is 0.32 eV above one group's measured value. This design may miss by another amount.", "this_stack": {"electron_barrier_ev": 1.154, "hole_barrier_ev": 2.326, "r2scan_gap_at_one_k_point_ev": 2.393}, "mean_of_all_stacks": {"electron_barrier_ev": 0.71, "hole_barrier_ev": 2.771, "percent_with_a_gap": 100.0}, "partly_crystallised": false, "strongest_bragg_peak_of_the_cations": 0.205, "closest_pair_across_without_hydrogen": {"atoms": "S–O", "angstrom": 2.95}, "hydrogens_on_no_anion": 0, "oxygens_with_two_or_more_hydrogens": 2, "quench_ps": 14.1, "structure_from_learned_potential": {"lattice_angstrom": [[10.97, 0.0, 0.0], [-5.485, 9.5, 0.0], [0.0, 0.0, 25.208]], "sites_fractional": [["W", 0.1599, 0.6789, 0.0538], ["S", 0.8272, 0.3458, 0.9923], ["S", 0.8273, 0.3463, 0.1163], ["W", 0.3266, 0.0132, 0.0534], ["S", 0.9935, 0.6791, 0.9921], ["S", 0.9941, 0.6792, 0.116], ["W", 0.1599, 0.1789, 0.0542], ["S", 0.8272, 0.8462, 0.9923], ["S", 0.8263, 0.8453, 0.1162], ["W", 0.3264, 0.5119, 0.0541], ["S", 0.9931, 0.1787, 0.9922], ["S", 0.9937, 0.1793, 0.1163], ["W", 0.4928, 0.8452, 0.0539], ["S", 0.1604, 0.5121, 0.9921], ["S", 0.1609, 0.5135, 0.1159], ["W", 0.4936, 0.3454, 0.0539], ["S", 0.1592, 0.0121, 0.9922], ["S", 0.1606, 0.0126, 0.116], ["W", 0.6606, 0.679, 0.0537], ["S", 0.3266, 0.3457, 0.9921], ["S", 0.3271, 0.346, 0.1159], ["W", 0.8276, 0.0124, 0.0544], ["S", 0.4928, 0.6782, 0.9921], ["S", 0.4939, 0.6791, 0.1154], ["W", 0.6603, 0.1802, 0.0544], ["S", 0.3269, 0.8455, 0.9917], ["S", 0.3263, 0.8476, 0.1146], ["W", 0.8268, 0.5122, 0.0541], ["S", 0.4942, 0.1793, 0.9918], ["S", 0.4924, 0.1786, 0.1159], ["W", 0.9933, 0.8456, 0.0543], ["S", 0.6604, 0.5124, 0.9919], ["S", 0.6599, 0.5128, 0.1158], ["W", 0.9936, 0.3456, 0.0542], ["S", 0.6606, 0.0134, 0.9932], ["S", 0.6593, 0.0117, 0.116], ["O", 0.3227, 0.7346, 0.4217], ["O", 0.5589, 0.8215, 0.374], ["O", 0.9744, 0.5355, 0.7084], ["O", 0.3947, 0.1411, 0.5128], ["Al", 0.0639, 0.8875, 0.7607], ["O", 0.7008, 0.975, 0.6753], ["O", 0.5302, 0.5345, 0.7478], ["O", 0.4493, 0.5141, 0.5643], ["Al", 0.2594, 0.2154, 0.4288], ["Al", 0.6383, 0.2731, 0.7518], ["Ti", 0.8665, 0.6057, 0.5536], ["O", 0.2134, 0.983, 0.5837], ["Al", 0.2735, 0.872, 0.7019], ["Ti", 0.083, 0.4817, 0.5529], ["O", 0.9424, 0.4902, 0.5996], ["O", 0.7169, 0.2849, 0.6805], ["O", 0.8825, 0.8338, 0.3505], ["O", 0.3599, 0.732, 0.2111], ["O", 0.4971, 0.2719, 0.6045], ["O", 0.4151, 0.8463, 0.8451], ["O", 0.4287, 0.7669, 0.5683], ["O", 0.9884, 0.7509, 0.5995], ["O", 0.5909, 0.0826, 0.596], ["O", 0.2307, 0.2689, 0.7345], ["O", 0.2229, 0.5124, 0.5032], ["Ti", 0.9286, 0.5605, 0.4306], ["Ti", 0.5841, 0.9505, 0.555], ["O", 0.1008, 0.585, 0.8024], ["O", 0.0878, 0.0834, 0.2775], ["Ti", 0.5705, 0.9587, 0.7261], ["O", 0.1035, 0.5828, 0.2767], ["Al", 0.1672, 0.8032, 0.5886], ["Ti", 0.5261, 0.7693, 0.8369], ["O", 0.5287, 0.4171, 0.4874], ["O", 0.0936, 0.3108, 0.8144], ["O", 0.4893, 0.7141, 0.667], ["Al", 0.1781, 0.4729, 0.7869], ["O", 0.9288, 0.5164, 0.5014], ["Al", 0.339, 0.6736, 0.6266], ["O", 0.156, 0.9209, 0.3506], ["Ti", 0.538, 0.4722, 0.6139], ["Ti", 0.1989, 0.0071, 0.2867], ["O", 0.3898, 0.1308, 0.2934], ["O", 0.2487, 0.5072, 0.7193], ["Al", 0.7008, 0.5927, 0.7797], ["Ti", 0.368, 0.4535, 0.5], ["Al", 0.4105, 0.3603, 0.7208], ["O", 0.8185, 0.7268, 0.521], ["Al", 0.192, 0.3581, 0.6707], ["O", 0.5811, 0.3945, 0.3378], ["O", 0.9009, 0.7146, 0.7713], ["O", 0.0931, 0.1443, 0.6452], ["O", 0.4598, 0.9307, 0.4961], ["O", 0.2998, 0.5496, 0.3447], ["Al", 0.4746, 0.0873, 0.4654], ["O", 0.0008, 0.7459, 0.4326], ["O", 0.6552, 0.8567, 0.8897], ["O", 0.1023, 0.0268, 0.8008], ["Al", 0.8221, 0.1962, 0.3565], ["O", 0.1976, 0.8448, 0.7708], ["O", 0.8421, 0.5866, 0.3102], ["O", 0.3531, 0.608, 0.8077], ["Ti", 0.0439, 0.9148, 0.4046], ["O", 0.6912, 0.4675, 0.5665], ["O", 0.3694, 0.7906, 0.7369], ["Ti", 0.3382, 0.7229, 0.4953], ["O", 0.8747, 0.9011, 0.6547], ["O", 0.9643, 0.3014, 0.5363], ["O", 0.8292, 0.038, 0.3482], ["Ti", 0.2485, 0.7588, 0.2581], ["O", 0.3605, 0.4236, 0.4199], ["Ti", 0.8119, 0.2206, 0.4909], ["O", 0.993, 0.2932, 0.6722], ["O", 0.3553, 0.8444, 0.3128], ["O", 0.1156, 0.1407, 0.3847], ["O", 0.4493, 0.0152, 0.6874], ["O", 0.4992, 0.2682, 0.7156], ["O", 0.1798, 0.8741, 0.2379], ["O", 0.1998, 0.4942, 0.6128], ["Ti", 0.1172, 0.4855, 0.3325], ["O", 0.6835, 0.2073, 0.3291], ["Al", 0.9437, 0.5742, 0.7712], ["O", 0.175, 0.0235, 0.4566], ["O", 0.4663, 0.6568, 0.4746], ["O", 0.178, 0.7007, 0.5372], ["Ti", 0.7524, 0.8523, 0.3833], ["O", 0.5041, 0.1997, 0.8176], ["Al", 0.0954, 0.1734, 0.7815], ["O", 0.6995, 0.8657, 0.5763], ["Ti", 0.0561, 0.9653, 0.629], ["O", 0.1301, 0.9205, 0.6906], ["O", 0.6438, 0.228, 0.494], ["O", 0.4797, 0.0398, 0.3984], ["Al", 0.274, 0.7511, 0.7996], ["O", 0.8525, 0.2453, 0.4234], ["O", 0.2462, 0.7672, 0.6431], ["O", 0.7425, 0.4735, 0.42], ["O", 0.0352, 0.5196, 0.3866], ["Al", 0.6792, 0.7985, 0.6429], ["O", 0.6481, 0.1151, 0.764], ["Ti", 0.8384, 0.9003, 0.5208], ["Al", 0.0161, 0.1316, 0.3295], ["O", 0.7452, 0.0348, 0.5057], ["Ti", 0.5177, 0.1971, 0.345], ["O", 0.7496, 0.4518, 0.7791], ["O", 0.2408, 0.2565, 0.4996], ["O", 0.9338, 0.0818, 0.7446], ["O", 0.6117, 0.6332, 0.3929], ["O", 0.4308, 0.2351, 0.4085], ["Ti", 0.9058, 0.0871, 0.679], ["Al", 0.2087, 0.0811, 0.5246], ["O", 0.0132, 0.0055, 0.5477], ["Al", 0.4278, 0.8707, 0.3755], ["O", 0.9979, 0.2877, 0.3245], ["Ti", 0.9044, 0.3994, 0.6623], ["O", 0.5914, 0.8159, 0.7681], ["O", 0.8572, 0.9105, 0.444], ["Al", 0.4337, 0.6462, 0.735], ["O", 0.3753, 0.4027, 0.6571], ["Al", 0.5429, 0.1743, 0.6477], ["Al", 0.5533, 0.2999, 0.5341], ["Ti", 0.5665, 0.4458, 0.4143], ["O", 0.6679, 0.6295, 0.6445], ["Ti", 0.4344, 0.6263, 0.3998], ["O", 0.6547, 0.6536, 0.8372], ["H", 0.6762, 0.4588, 0.3232], ["H", 0.9202, 0.5913, 0.2908], ["H", 0.8659, 0.6828, 0.3189], ["H", 0.4608, 0.7845, 0.213], ["H", 0.4059, 0.1567, 0.8071], ["H", 0.6521, 0.9247, 0.9132], ["H", 0.7261, 0.7121, 0.8625], ["H", 0.5124, 0.1217, 0.8315]]}, "structure_after_r2scan": {"lattice_angstrom": [[10.97, 0.0, 0.0], [-5.485, 9.5, 0.0], [0.0, 0.0, 25.208]], "sites_fractional": [["W", 0.1772, 0.719, 0.0245], ["S", 0.8436, 0.3862, 0.9624], ["S", 0.8448, 0.3863, 0.087], ["W", 0.3437, 0.0526, 0.0248], ["S", 0.0105, 0.7194, 0.9624], ["S", 0.0111, 0.7188, 0.0872], ["W", 0.1768, 0.219, 0.0242], ["S", 0.8462, 0.8858, 0.9628], ["S", 0.8432, 0.885, 0.087], ["W", 0.3431, 0.5519, 0.0235], ["S", 0.0098, 0.2182, 0.9619], ["S", 0.0107, 0.2192, 0.0867], ["W", 0.5092, 0.8856, 0.024], ["S", 0.1764, 0.5524, 0.9616], ["S", 0.1775, 0.5519, 0.0863], ["W", 0.51, 0.3857, 0.0243], ["S", 0.1769, 0.0518, 0.9624], ["S", 0.1775, 0.0533, 0.087], ["W", 0.6774, 0.719, 0.0241], ["S", 0.3434, 0.3848, 0.9616], ["S", 0.3434, 0.3863, 0.0862], ["W", 0.8442, 0.0522, 0.0247], ["S", 0.5103, 0.7191, 0.9612], ["S", 0.5096, 0.7186, 0.0859], ["W", 0.677, 0.2205, 0.0251], ["S", 0.3425, 0.8865, 0.9624], ["S", 0.3437, 0.8857, 0.0869], ["W", 0.8441, 0.5526, 0.0248], ["S", 0.5104, 0.2187, 0.9622], ["S", 0.5099, 0.2198, 0.0871], ["W", 0.011, 0.8857, 0.0252], ["S", 0.6778, 0.5519, 0.9623], ["S", 0.6765, 0.5525, 0.0866], ["W", 0.0105, 0.3854, 0.0242], ["S", 0.6772, 0.0549, 0.9634], ["S", 0.6763, 0.0518, 0.0867], ["O", 0.3182, 0.7251, 0.4294], ["O", 0.5543, 0.8134, 0.3832], ["O", 0.9692, 0.522, 0.7161], ["O", 0.3888, 0.1287, 0.5199], ["Al", 0.0584, 0.8711, 0.7699], ["O", 0.6933, 0.9593, 0.6831], ["O", 0.5235, 0.5156, 0.7569], ["O", 0.4453, 0.5041, 0.5738], ["Al", 0.2508, 0.2064, 0.4376], ["Al", 0.6361, 0.2613, 0.7584], ["Ti", 0.861, 0.5924, 0.56], ["O", 0.2079, 0.9713, 0.5921], ["Al", 0.266, 0.856, 0.71], ["Ti", 0.0773, 0.4704, 0.5599], ["O", 0.9385, 0.4807, 0.6068], ["O", 0.7134, 0.2719, 0.6874], ["O", 0.8779, 0.8231, 0.3595], ["O", 0.3283, 0.7247, 0.2079], ["O", 0.4905, 0.2581, 0.6118], ["O", 0.419, 0.838, 0.8509], ["O", 0.421, 0.7525, 0.5765], ["O", 0.9821, 0.7397, 0.6062], ["O", 0.5842, 0.0682, 0.6047], ["O", 0.2247, 0.2492, 0.7433], ["O", 0.2184, 0.5017, 0.5111], ["Ti", 0.92, 0.5502, 0.435], ["Ti", 0.5782, 0.9355, 0.5643], ["O", 0.095, 0.5697, 0.8106], ["O", 0.0829, 0.0734, 0.2867], ["Ti", 0.5621, 0.9445, 0.7337], ["O", 0.0982, 0.5772, 0.2907], ["Al", 0.1606, 0.7904, 0.5963], ["Ti", 0.5389, 0.772, 0.8434], ["O", 0.5198, 0.4041, 0.496], ["O", 0.0914, 0.2967, 0.824], ["O", 0.4809, 0.6959, 0.6745], ["Al", 0.1749, 0.4589, 0.7962], ["O", 0.9232, 0.5071, 0.5073], ["Al", 0.3314, 0.6584, 0.6345], ["O", 0.154, 0.9135, 0.3607], ["Ti", 0.5341, 0.4596, 0.6227], ["Ti", 0.1929, 0.9967, 0.2963], ["O", 0.3841, 0.1211, 0.3012], ["O", 0.2413, 0.4886, 0.7278], ["Al", 0.6952, 0.5774, 0.7874], ["Ti", 0.3643, 0.4435, 0.5092], ["Al", 0.404, 0.3425, 0.7291], ["O", 0.8101, 0.7129, 0.5284], ["Al", 0.1849, 0.3415, 0.6788], ["O", 0.5803, 0.3869, 0.3455], ["O", 0.896, 0.6987, 0.7796], ["O", 0.0861, 0.1308, 0.6538], ["O", 0.4576, 0.9173, 0.5046], ["O", 0.2984, 0.5391, 0.3526], ["Al", 0.4713, 0.0713, 0.4753], ["O", 0.9937, 0.7357, 0.4415], ["O", 0.703, 0.9142, 0.8678], ["O", 0.089, 0.0076, 0.8103], ["Al", 0.8144, 0.1834, 0.3638], ["O", 0.1947, 0.8318, 0.7798], ["O", 0.8723, 0.5833, 0.3439], ["O", 0.3481, 0.5995, 0.8146], ["Ti", 0.0373, 0.9051, 0.4139], ["O", 0.685, 0.4549, 0.5744], ["O", 0.3618, 0.7754, 0.7433], ["Ti", 0.3322, 0.7109, 0.5034], ["O", 0.8684, 0.8872, 0.664], ["O", 0.9586, 0.2902, 0.5436], ["O", 0.8225, 0.0258, 0.3557], ["Ti", 0.2413, 0.7492, 0.2653], ["O", 0.3532, 0.4145, 0.4296], ["Ti", 0.8056, 0.2064, 0.4988], ["O", 0.9866, 0.2789, 0.6797], ["O", 0.3569, 0.8365, 0.3183], ["O", 0.1058, 0.1305, 0.3941], ["O", 0.4416, 0.0, 0.6949], ["O", 0.4954, 0.2526, 0.7217], ["O", 0.1651, 0.8589, 0.2488], ["O", 0.1924, 0.4802, 0.6204], ["Ti", 0.1139, 0.4734, 0.3433], ["O", 0.6751, 0.196, 0.338], ["Al", 0.9392, 0.5589, 0.7794], ["O", 0.1663, 0.0133, 0.4656], ["O", 0.4613, 0.6464, 0.4831], ["O", 0.1716, 0.6898, 0.5442], ["Ti", 0.7456, 0.8416, 0.3916], ["O", 0.4912, 0.1995, 0.8236], ["Al", 0.0889, 0.1577, 0.7907], ["O", 0.6931, 0.8501, 0.5854], ["Ti", 0.0486, 0.9507, 0.6376], ["O", 0.1227, 0.9044, 0.6994], ["O", 0.6385, 0.2148, 0.5027], ["O", 0.4689, 0.0286, 0.4073], ["Al", 0.2723, 0.7352, 0.8074], ["O", 0.8425, 0.226, 0.4311], ["O", 0.2381, 0.7523, 0.6506], ["O", 0.7299, 0.4537, 0.4316], ["O", 0.0373, 0.5017, 0.4007], ["Al", 0.6721, 0.7831, 0.6521], ["O", 0.6421, 0.1026, 0.7707], ["Ti", 0.8308, 0.8865, 0.5294], ["Al", 0.0091, 0.1204, 0.3381], ["O", 0.739, 0.0211, 0.515], ["Ti", 0.5091, 0.1857, 0.3537], ["O", 0.7447, 0.4366, 0.7873], ["O", 0.2345, 0.2461, 0.5089], ["O", 0.9262, 0.0729, 0.7534], ["O", 0.606, 0.6228, 0.4009], ["O", 0.4198, 0.2286, 0.414], ["Ti", 0.8981, 0.074, 0.6876], ["Al", 0.2036, 0.0706, 0.5334], ["O", 0.0051, 0.9913, 0.5568], ["Al", 0.4214, 0.861, 0.3827], ["O", 0.9905, 0.2762, 0.3324], ["Ti", 0.9005, 0.3879, 0.6692], ["O", 0.5828, 0.7964, 0.772], ["O", 0.8506, 0.9006, 0.4525], ["Al", 0.4256, 0.6297, 0.7432], ["O", 0.3687, 0.3861, 0.6655], ["Al", 0.5351, 0.1617, 0.6562], ["Al", 0.5477, 0.2882, 0.5417], ["Ti", 0.558, 0.4328, 0.422], ["O", 0.6643, 0.6156, 0.6544], ["Ti", 0.4296, 0.6167, 0.4082], ["O", 0.6591, 0.6526, 0.8438], ["H", 0.6789, 0.4454, 0.3352], ["H", 0.9454, 0.5939, 0.3193], ["H", 0.8727, 0.6742, 0.3442], ["H", 0.4236, 0.743, 0.2056], ["H", 0.4009, 0.1274, 0.81], ["H", 0.7247, 0.0087, 0.8772], ["H", 0.7424, 0.7202, 0.8629], ["H", 0.4983, 0.1656, 0.8586]]}, "definitions": "The barrier for holes is the channel's valence edge less the insulator's, and that for electrons is the insulator's conduction edge less the channel's. By our own rule, the glass's valence edge passes over one filled level for every 20 anions, which in oxides usually puts it 0.2 to 0.7 eV under the highest, and with nitrogen can put it further. Its conduction edge passes over up to as many empty levels that are spread over fewer than ten atoms.", "run_times": ["r²SCAN and HSE06 on the channel in our DFT code, 2 runs (3 to 12 atoms): 22 to 28 s each on 16 vCPUs (AMD EPYC, Intel Xeon).", "melt, quench and vibrations of the glass with PET-MAD, 6 runs (110 atoms): 818 to 1,363 s each on 4 vCPUs (Intel Xeon).", "r²SCAN relaxation of the glass in our DFT code, 6 runs (110 atoms): 114 to 442 s each on 16 vCPUs (AMD EPYC, Intel Xeon).", "levels of the glass in our DFT code, once with HSE06 and twice with dielectric-dependent PBE0, 6 runs (110 atoms): 258 to 387 s each on 16 vCPUs (AMD EPYC, Intel Xeon).", "melt and quench of the film with PET-MAD, 16 runs (133 atoms): 1,042 to 1,941 s each on 4 vCPUs (Intel Xeon).", "relaxation of the sheet on the film with PET-MAD and D3, 16 runs (169 atoms): 486 to 918 s each on 4 vCPUs (AMD EPYC).", "r²SCAN+rVV10 relaxation of the stack in our DFT code, 16 runs (169 atoms): 56 to 456 s each on 16 vCPUs (AMD EPYC, Intel Xeon)."]}